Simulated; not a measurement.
{"formula": "ZnGa8Al2", "space_group": "P4/mmm", "property": "plasma frequency and Fermi velocity", "method": {"name": "r²SCAN", "program": "The DFT code and BoltzTraP2 26.3.1", "known_error": "In our tests on 28 metals, its plasma frequencies missed the measured ones by 13% in the median and were mostly too high, most of all in the magnets Fe and FeSn, at 1.7 and 2.6 times the measured."}, "notes": ["The sums over the Fermi surface are at 300 K, without spin–orbit coupling. The plasma frequency is Drude's, unscreened. All electrons are taken to have one mean free path λ, which isn't calculated. Correlations that make electrons heavier are left out."], "caution": "Some of these results are doubtful; see the notes after them.", "values": {"plasma_frequency_eV": 8.77, "rms_fermi_velocity_1e5_m_per_s": 12.1, "resistivity_times_mean_free_path_1e-16_ohm_m2": 8.21, "lowest_plasma_frequency_eV": 7.9, "highest_plasma_frequency_eV": 9.17, "resistivity_times_mean_free_path_along_best_axis_1e-16_ohm_m2": 7.61, "resistivity_times_mean_free_path_along_worst_axis_1e-16_ohm_m2": 9.74}, "structure": {"cell": {"a": 4.431, "c": 9.919}, "sites": [["Zn", "1a", 0, 0, 0], ["Ga", "2e", 0, 0.5, 0.5], ["Ga", "2h", 0.5, 0.5, 0.3089], ["Ga", "4i", 0, 0.5, 0.1435], ["Al", "2g", 0, 0, 0.3236]], "relaxed_in": "r²SCAN", "starting_structure": "a calculated one from the Alexandria database"}, "ground_state": {"method": "r²SCAN", "program": "dft", "energy_above_hull_meV_per_atom": 154, "magnetic_order": "none"}, "notes_on_the_results": {"notes": ["The plasma frequency is 9.17 eV in the ab plane and 7.90 along c, with a root mean square of 8.77. On their own k-mesh, these sums have 0.36 states per eV and atom at the Fermi level.", "The resistivity times λ is 7.61 × 10⁻¹⁶ Ω m² in the ab plane and 9.74 along c, with a harmonic mean of 8.21.", "A check of the slopes at some points suggests that the interpolation makes the plasma frequency about 5% too low.", "The remaining notes are on the crystal's structure and ground state.", "Started from a learned potential's guess instead, DFT relaxes the crystal into another form, with space group P4/mmm and 17.48 Å³ per atom, which is 35 meV per atom lower, and which the energy above the hull doesn't count."]}, "run_times": {"this_property": ["r²SCAN single point with band energies (11 atoms, 256 k-points, bands at 50 k-points): 24 s on 4 vCPUs (Intel Xeon).", "r²SCAN single point with band energies, 20 runs (11 atoms, 256 k-points): from 4 s (bands at 126 k-points) to 1.8 min (bands at 1,794 k-points) on 16 vCPUs, summing to 10 min.", "BoltzTraP2, band interpolation and Boltzmann transport, 5 runs (11 atoms): from 19 s (8 bands, 660 irreducible k-points) to 26 s (8 bands, 1,680 irreducible k-points) on 4 vCPUs (AMD EPYC), summing to 1.9 min.", "BoltzTraP2, band interpolation and Boltzmann transport, 2 runs (11 atoms, 8 bands): 1.7 min (4,609 irreducible k-points) and 14 min (12,555 irreducible k-points) on 32 vCPUs.", "Together these used 11 vCPU-hours."]}}